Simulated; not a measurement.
{"formula": "Ba4LuRe2O12", "space_group": "R-3m", "property": "electric field gradients and quadrupole couplings", "method": {"name": "r²SCAN", "program": "dft", "known_error": "In our tests on 74 crystals, none a known magnet or with a U, 83 quadrupole couplings lay typically 10% from the measured ones, but small ones can be far off, and in four salts with nearly degenerate d orbitals Fe's Mössbauer splittings were mostly 1.6 to 3 times too large."}, "notes": ["The gradients are for atoms at rest. Vzz is the tensor's principal value of largest size. A coupling is the size of eQVzz/h, for the isotope's tabulated quadrupole moment Q (Stone, IAEA, INDC(NDS)-0833, 2021). A site's number counts its element's sites in the structure's order. The gradients are calculated with harder PAW data than usual, which can change the gradients at elements other than Re by about a tenth.", "Spin–orbit coupling is left out, which can move the gradients at and beside Lu and Re. In our tests it moved some heavy elements' by next to nothing, and Bi's in Bi₂Se₃ by over half.", "The gradients are those of the magnetic state, whose order, uneven filling of the orbitals or slight distortion can give a site a gradient or an asymmetry that the structure's symmetry forbids. Where it makes a site's atoms differ, the largest is given. An NQR line leaves out the hyperfine field of that order, which would split it.", "The remaining notes are on the crystal's structure and ground state.", "Without a U, r²SCAN can turn an insulating oxide or halide with moments into a metal.", "r²SCAN can give a metal moments that are too large, or that the real one lacks, and can choose the wrong order."], "caution": "Some of these results are doubtful; see the notes after them.", "structure": {"cell": {"a": 5.807, "c": 28.079}, "sites": [["Ba", "6c", 0, 0, 0.1336], ["Ba", "6c", 0, 0, 0.2893], ["Lu", "3a", 0, 0, 0], ["Re", "6c", 0, 0, 0.4212], ["O", "18h", 0.1553, 0.8447, 0.622], ["O", "18h", 0.1563, 0.8437, 0.4547]], "relaxed_in": "r²SCAN", "starting_structure": "a guess, made by putting other elements into another crystal's structure, and relaxing or resizing it with learned potentials"}, "values": {"sites": {"Ba1": {"Vzz_1e21_V_per_m2": -0.16, "asymmetry": 0.0, "isotope": "137Ba", "quadrupole_coupling_size_MHz": 0.919, "highest_NQR_line_MHz": 0.46}, "Ba2": {"Vzz_1e21_V_per_m2": -2.18, "asymmetry": 0.0, "isotope": "137Ba", "quadrupole_coupling_size_MHz": 12.5, "highest_NQR_line_MHz": 6.23}, "Lu": {"Vzz_1e21_V_per_m2": 0.49, "asymmetry": 0.0, "isotope": "175Lu", "quadrupole_coupling_size_MHz": 41.3, "highest_NQR_line_MHz": 8.85}, "Re": {"Vzz_1e21_V_per_m2": 2.13, "asymmetry": 0.0, "Vzz_axis": "along c", "isotope": "187Re", "quadrupole_coupling_size_MHz": 100.0, "highest_NQR_line_MHz": 30.0}, "O1": {"Vzz_1e21_V_per_m2": 2.89, "asymmetry": 0.06, "isotope": "17O", "quadrupole_coupling_size_MHz": 1.79, "highest_NQR_line_MHz": 0.536}, "O2": {"Vzz_1e21_V_per_m2": -1.64, "asymmetry": 0.77, "isotope": "17O", "quadrupole_coupling_size_MHz": 1.01, "highest_NQR_line_MHz": 0.279}}}, "ground_state": {"method": "r²SCAN", "program": "dft", "energy_above_hull_meV_per_atom": 0, "magnetic_order": "ferromagnetic"}, "notes_on_the_results": {"notes": ["At Re, a coarser mesh of k-points changes the gradient by 5%.", "By Löwdin's projections, Re's d orbitals hold 4.57 electrons, and dxy + dx²−y² − (dxz + dyz)/2 − dz² is −0.04, with z along the axis of Vzz. These counts move charge from anions to cations, so they compare only between sites with like neighbours, and to about 0.03 electron. A positive imbalance makes Vzz more positive, but uneven p orbitals, which aren't counted, often outweigh it.", "At Ba1, Ba2, Lu, O1 and O2, a coarser mesh of k-points may change the gradient by up to a quarter, or by 0.04 × 10²¹ V/m² where it is small.", "The remaining notes are on the crystal's structure and ground state.", "The Re ions lie on a symmetry axis and, by a rough count from the net moment, may have their d level partly filled. Uniform strains that split it led to no clearly lower state, but no run started from a Jahn–Teller distortion that alternates from ion to ion. So r²SCAN could have missed a gap that needs such a distortion, or an order of the orbitals or charges.", "The ground state's Fermi level lies about 0.3 eV above a gap of about 2.4 eV, with 1 electron between them for every 19 atoms.", "Spin–orbit coupling takes the ground state's density of states at the Fermi level from 0.27 to 0.34 per eV per atom."]}, "run_times": {"this_property": ["r²SCAN single point with electric field gradients, 2 runs (19 atoms, spin-polarised, 800 eV cutoff): 94 s (392 k-points) and 3.3 min (864 k-points) on 16 vCPUs (AMD EPYC).", "r²SCAN single point (19 atoms, 392 k-points, spin-polarised): 47 s on 16 vCPUs (AMD EPYC).", "Together these used 90 vCPU-minutes."]}}